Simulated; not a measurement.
{"formula": "InAsSe3", "space_group": "Cmc2_1", "property": "Seebeck coefficient against doping and temperature", "of": {"carriers": "holes"}, "method": {"name": "Boltzmann equation at a constant relaxation time, on r²SCAN's bands with spin–orbit coupling and without rVV10", "program": "The DFT code and BoltzTraP2 26.3.1", "known_error": "In our tests on 18 doped crystals with gaps under 1 eV in r²SCAN, it missed 76 measured coefficients by 24 μV/K in the median, and nine in ten by under 100. Our checks add no k-points between the lines that a note describes, so a value can occasionally be off by several times what they show, above all where many bands cross near an edge, as in a supercell."}, "notes": ["Each mass is that of one parabolic band with as many holes and the same conductivity or Seebeck coefficient. Those are of the holes alone, and count the undoped crystal's own among them.", "The values without an axis are for grains of all orientations side by side.", "While one sign of carrier conducts, the coefficient depends on how the relaxation time changes with energy, and not on its length. The second set of values has scattering in proportion to the density of states, which in doped crystals missed measurements by more, nearly always falling short, and sometimes had the wrong sign.", "The highest power factor is sought among the dopings of 10¹⁷ to 10²¹ per cm³ that give the coefficient the carriers' own sign, and leave the Fermi level within 0.5 eV of the gap.", "Doping only moves the Fermi level in the static crystal's bands, which is crude at 10²¹ per cm³. Phonon drag and polarons are left out, and whether the crystal can be so doped or so heated isn't calculated."], "caution": "Some of these results are doubtful; see the notes after them.", "structure": {"cell": {"a": 3.855, "b": 19.414, "c": 6.598}, "sites": [["In", "4a", 0, 0.162, 0], ["As", "4a", 0, 0.3522, 0.0001], ["Se", "4a", 0, 0.0791, 0.3424], ["Se", "4a", 0, 0.2502, 0.6535], ["Se", "4a", 0, 0.4164, 0.3236]], "relaxed_in": "r²SCAN+rVV10", "starting_structure": "a calculated one from the Alexandria database"}, "values": {"net_doping_per_cm3": [1e+18, 1e+19, 1e+20, 1e+21], "seebeck_coefficient_microvolt_per_K": {"300 K": [494, 305, 170, 63], "600 K": [651, 454, 269, 104], "900 K": [403, 508, 318, 134]}, "seebeck_coefficient_with_scattering_by_density_of_states_microvolt_per_K": {"300 K": [395, 202, 46, 46], "600 K": [520, 326, 148, 65], "900 K": [null, 390, 220, 84]}, "seebeck_coefficient_by_axis_microvolt_per_K": {"a": {"300 K": [514, 325, 191, 67], "600 K": [670, 473, 284, 106], "900 K": [420, 516, 324, 132]}, "b": {"300 K": [476, 286, 156, 52], "600 K": [637, 442, 261, 114], "900 K": [null, 513, 334, 171]}, "c": {"300 K": [467, 276, 132, 48], "600 K": [608, 412, 229, 93], "900 K": [457, 481, 292, 128]}}, "conductivity_over_relaxation_time_1e18_per_ohm_m_s": {"300 K": [0.048, 0.47, 4.3, 34], "600 K": [0.039, 0.39, 3.8, 31], "900 K": [0.047, 0.33, 3.2, 28]}, "conductivity_over_relaxation_time_by_axis_1e18_per_ohm_m_s": {"a": {"300 K": [0.08, 0.8, 8.1, 79], "600 K": [0.078, 0.78, 7.8, 71], "900 K": [0.099, 0.71, 7.0, 62]}, "b": {"300 K": [0.011, 0.1, 0.85, 5.7], "600 K": [0.0075, 0.074, 0.69, 5.4], "900 K": [0.012, 0.063, 0.61, 5.4]}, "c": {"300 K": [0.053, 0.52, 4.1, 18], "600 K": [0.032, 0.31, 2.8, 17], "900 K": [0.03, 0.23, 2.1, 16]}}, "undoped_seebeck_coefficient_microvolt_per_K": {"600 K": null, "900 K": null}, "undoped_seebeck_coefficient_with_scattering_by_density_of_states_microvolt_per_K": {"600 K": -651, "900 K": -428}, "undoped_seebeck_coefficient_by_axis_microvolt_per_K": {"a": {"600 K": null, "900 K": -200}, "b": {"600 K": null, "900 K": null}, "c": {"600 K": null, "900 K": null}}, "undoped_conductivity_over_relaxation_time_1e18_per_ohm_m_s": {"600 K": 0.001, "900 K": 0.04}, "undoped_conductivity_over_relaxation_time_by_axis_1e18_per_ohm_m_s": {"a": {"600 K": 0.002, "900 K": 0.082}, "b": {"600 K": null, "900 K": null}, "c": {"600 K": null, "900 K": null}}, "undoped_carriers_of_each_sign_per_cm3": {"600 K": 8400000000000000.0, "900 K": 3.9e+17}, "fermi_level_below_the_valence_band_top_eV": {"300 K": [-0.07, -0.01, 0.07, 0.2], "600 K": [-0.23, -0.11, 0.02, 0.19], "900 K": [-0.41, -0.24, -0.06, 0.17]}, "conductivity_mass_in_electron_masses": {"300 K": [0.59, 0.6, 0.65, 0.82], "600 K": [0.72, 0.72, 0.75, 0.91], "900 K": [0.85, 0.85, 0.87, 1.0]}, "seebeck_mass_in_electron_masses": {"300 K": [1.0, 1.1, 1.6, 2.2], "600 K": [1.7, 1.7, 1.8, 1.9], "900 K": [1.8, 1.8, 1.8, 1.7]}, "highest_power_factor_over_relaxation_time_1e10_W_per_m_K2_s": {"300 K": 19, "600 K": 40, "900 K": 53}, "doping_at_that_power_factor_per_cm3": {"300 K": 4e+20, "600 K": 5e+20, "900 K": 6e+20}, "seebeck_coefficient_at_that_power_factor_microvolt_per_K": {"300 K": 111, "600 K": 156, "900 K": 176}, "gap_of_these_bands_eV": 0.87}, "ground_state": {"method": "r²SCAN+rVV10", "program": "dft", "energy_above_hull_meV_per_atom": 4, "magnetic_order": "none"}, "notes_on_the_results": {"notes": ["The undoped crystal's own electrons and holes change the coefficient by 10 μV/K or more up to 10¹⁸ per cm³ at 900 K, and the second set's often at heavier doping and lower temperature too. Those values hang on the gap, and on giving electrons and holes the same relaxation time. r²SCAN usually makes a gap too narrow. HSE06 gives these bands a gap of 1.12 eV.", "The bands have a gap of 0.87 eV, against a gap of 0.97 eV without spin–orbit coupling.", "Within 0.3 eV of their top, the valence bands have maxima at a point near k = (0.2, 0.99, 0) (2 valleys, in one spin–orbit branch), at a point near k = (0.2, 0.99, 0) (2 valleys, in one spin–orbit branch, 0.09 eV lower), at a point near k = (0.14, 0.99, 0.38) (4 valleys, in one spin–orbit branch, 0.10 eV lower), at a point near k = (0.14, 0.99, 0.38) (4 valleys, in one spin–orbit branch, 0.12 eV lower) and further off at other points. Here k is in the reciprocal axes of the conventional cell. Valleys with a barrier of under 15 meV between them count as one. Where the coupling parts the spins, a valley that is named for a point may lie beside it. Where two bands cross, the interpolation can make the crossing look like a valley.", "The sums count the calculated bands' states within 1.2 eV of the band edges, with BoltzTraP2's limit on the Fermi function's argument (fd._FD_XMAX) set to 60. For the second set, our script finds the mean squared velocity at each energy in bins of 0.005 meV, on up to eight randomly shifted k-meshes.", "BoltzTraP2 interpolated the bands from 1,578 k-points that symmetry leaves distinct, and misses further points near the edges by about 1 meV. The crystal's lattice planes lie up to 9.7 Å apart, so each k-point near a band edge was put on a line of 16 across the zone, at right angles to those planes. As a check, the sums were repeated with lines of half as many, and with a Fourier series that is smoother from one line to the next, each time with other random shifts. That changes the given tables of Seebeck coefficients and conductivities by 5% or less, with a coefficient's size taken as at least 86 μV/K and at most 500. Any that it changes by over 5%, or doesn't give, is null, as is an axis's coefficient wherever its conductivity is. So is any mass or power factor that rests on one, or itself changes by over 10%, or whose best doping isn't settled.", "The undoped values hang on the gap, and the coefficient above all on the assumption that electrons and holes have the same relaxation time. At 600 K they hold only for a perfect crystal, since a real one's defects can outnumber so few carriers. At 300 K so few carriers cross the gap that they aren't given.", "The remaining notes are on the crystal's structure and ground state.", "The crystal's relaxation moved far from the starting structure.", "At its size, the gap in r²SCAN+rVV10 is typically 20 to 40% too narrow, by our tests, and can be under half the real one."]}, "run_times": {"this_property": ["r²SCAN single point, 2 runs (10 atoms): 11 s (36 k-points) and 25 s (144 k-points) on 4 vCPUs (AMD EPYC).", "r²SCAN single point with band energies, 3 runs (10 atoms, 36 k-points): from 12 s (bands at 35 k-points) to 18 s (bands at 66 k-points) on 4 vCPUs (AMD EPYC), summing to 42 s.", "r²SCAN+SOC single point with band energies, 10 runs (10 atoms, 36 k-points): from 35 s (bands at 40 k-points) to 4.0 min (bands at 220 k-points) on 16 vCPUs, summing to 23 min.", "BoltzTraP2, band interpolation and Boltzmann transport, 3 runs (10 atoms, 22 bands): from 34 s to 54 s (both of those: 1,578 irreducible k-points) on 4 vCPUs (AMD EPYC), summing to 2.1 min.", "BoltzTraP2, band interpolation and search for valleys (10 atoms, 22 bands, 485 irreducible k-points): 14 s on 4 vCPUs (AMD EPYC).", "Together these used 6.3 vCPU-hours."]}}